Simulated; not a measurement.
{"formula": "RaMnOsO6", "space_group": "C2", "property": "band gap", "method": {"name": "HSE06, without phonons or spin–orbit coupling", "program": "dft", "known_error": "In our tests on 44 magnetic insulators of 3d metals, HSE06 missed the measured gap, mostly an edge of absorption, by 0.7 eV on average, and was usually too wide."}, "notes": ["Whether the gap is direct is judged in the zone of the magnetic cell, which is twice as large as the crystal's primitive cell and folds its bands.", "Spin–orbit coupling, which is left out, may change this gap.", "An atomic sphere holds only a third to three quarters of a 4d or 5d ion's spin.", "The remaining notes are on the crystal's structure and ground state.", "Nearly all the compounds of Ra from which the hull is built are copies of like elements' compounds, so a missing competing phase is likelier than usual.", "The magnetic orders were compared without spin–orbit coupling, which is strong on Os, and can change which is lowest.", "r²SCAN+U can choose the wrong magnetic order, or give one to a crystal that really has none."], "caution": "Some of these results are doubtful; see the notes after them.", "structure": {"cell": {"a": 5.2, "b": 8.799, "c": 5.881, "beta": 91.26}, "sites": [["Ra", "2a", 0, 0, 0], ["Mn", "2b", 0, 0.6713, 0.5], ["Os", "2b", 0, 0.332, 0.5], ["O", "4c", 0.1108, 0.5048, 0.6788], ["O", "4c", 0.1949, 0.8077, 0.6817], ["O", "4c", 0.2036, 0.203, 0.6843]], "relaxed_in": "r²SCAN+U (U = 1.7 eV on Mn)", "starting_structure": "a guess, made by putting other elements into another crystal's structure, with its cell estimated from like compounds, by learned potentials and a fit to DFT's volumes"}, "values": {"band_gap_eV": 1.58, "gap_type": "direct", "least_direct_gap_eV": 1.58, "band_gap_with_spin_orbit_eV": null, "sizes_of_the_largest_moments_within_atomic_spheres_μB": {"Mn": 2.58, "Os": 0.85, "O": 0.12}}, "ground_state": {"method": "r²SCAN+U", "program": "dft", "energy_above_hull_meV_per_atom": 0, "band_gap_eV": 0.42, "band_gap_with_spin_orbit_eV": 0.39, "magnetic_order": "antiferromagnetic", "kind_of_order_is_decided_in_this_method": false}, "notes_on_the_results": {"notes": ["HSE06 can hold up moments and open a false gap in a compound of a 4d or 5d metal that is really a metal, as many ruthenates and molybdates are.", "HSE06 with spin–orbit coupling isn't set up here for magnets. The change that the coupling makes in r²SCAN+U would leave a gap of 1.55 eV, but what it does to this partly filled shell there needn't hold in HSE06.", "The remaining notes are on the crystal's structure and ground state.", "The crystal's relaxation began in space group P1 with 9 atoms in the primitive cell, and ended within 0.03 Å of the higher symmetry of space group C2.", "The magnetic order is undecided, since the lowest states are too close to rank with confidence.", "The gap depends on the order: in r²SCAN+U and on the same k-points, another state, with a net moment of 1.0 μB per formula unit, has a gap that is 0.13 eV narrower."]}, "run_times": {"this_property": ["HSE06 single point with band energies (18 atoms, 32 k-points, bands at 8 k-points, spin-polarised): 65 s on 32 vCPUs (Intel Xeon)."]}}